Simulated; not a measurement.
{"formula": "FeInO3", "space_group": "Pnma", "property": "electric field gradients and quadrupole couplings", "method": {"name": "r²SCAN+U (U = 2.5 eV on Fe)", "program": "dft", "known_error": "In our tests on 74 crystals, none a known magnet or with a U, 83 quadrupole couplings lay typically 10% from the measured ones, but small ones can be far off, and in four salts with nearly degenerate d orbitals Fe's Mössbauer splittings were mostly 1.6 to 3 times too large."}, "notes": ["The gradients are for atoms at rest. Vzz is the tensor's principal value of largest size. A coupling is the size of eQVzz/h, for the isotope's tabulated quadrupole moment Q (Stone, IAEA, INDC(NDS)-0833, 2021). A site's number counts its element's sites in the structure's order.", "Spin–orbit coupling is left out, which can move the gradients at and beside In. In our tests it moved some heavy elements' by next to nothing, and Bi's in Bi₂Se₃ by over half.", "The gradients are those of the magnetic state, whose order, uneven filling of the orbitals or slight distortion can give a site a gradient or an asymmetry that the structure's symmetry forbids. Where it makes a site's atoms differ, the largest is given. An NQR line leaves out the hyperfine field of that order, which would split it.", "The remaining notes are on the crystal's structure and ground state.", "In our tests on oxides, the gap in r²SCAN with a U missed measured ones by 0.5 eV on average, and was about as often too wide as too narrow.", "r²SCAN+U can choose the wrong magnetic order, or give one to a crystal that really has none."], "values": {"sites": {"Fe": {"Vzz_1e21_V_per_m2": 3.74, "asymmetry": 0.4}, "In": {"Vzz_1e21_V_per_m2": -9.46, "asymmetry": 0.73, "Vzz_axis": "towards a neighbouring O", "isotope": "115In", "quadrupole_coupling_size_MHz": 177, "highest_NQR_line_MHz": 28.1}, "O1": {"Vzz_1e21_V_per_m2": -4.11, "asymmetry": 0.52, "isotope": "17O", "quadrupole_coupling_size_MHz": 2.54, "highest_NQR_line_MHz": 0.729}, "O2": {"Vzz_1e21_V_per_m2": -2.5, "asymmetry": 0.61, "isotope": "17O", "quadrupole_coupling_size_MHz": 1.55, "highest_NQR_line_MHz": 0.436}}}, "structure": {"cell": {"a": 5.408, "b": 7.745, "c": 5.181}, "sites": [["Fe", "4a", 0, 0, 0], ["In", "4c", 0.0618, 0.25, 0.4769], ["O", "4c", 0.4368, 0.25, 0.6313], ["O", "8d", 0.1954, 0.5704, 0.6922]], "relaxed_in": "r²SCAN+U (U = 2.5 eV on Fe)", "starting_structure": "a calculated one from the Alexandria database"}, "ground_state": {"method": "r²SCAN+U", "program": "dft", "energy_above_hull_meV_per_atom": 59, "magnetic_order": "antiferromagnetic"}, "notes_on_the_results": {"notes": ["By Löwdin's projections, In's p orbital along the axis of Vzz holds 0.43 electrons, and the two across it 0.41 each on average. These counts move charge from anions to cations, so they compare only between sites with like neighbours, and to about 0.03 electron. In our tests an imbalance of under 0.2 electron followed the gradient poorly.", "The remaining notes are on the crystal's structure and ground state.", "Another structure of this formula, a measured one (COD 2009424) in space group P6_3/mmc, lies 47 meV per atom below the crystal."]}, "run_times": {"this_property": ["r²SCAN+U single point with electric field gradients (20 atoms, 200 k-points, spin-polarised): 55 s on 16 vCPUs (Intel Xeon).", "r²SCAN+U single point (20 atoms, 200 k-points, spin-polarised): 74 s on 16 vCPUs (Intel Xeon).", "Together these used 34 vCPU-minutes."]}}